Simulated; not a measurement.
{"formula": "NaTlPb2Cl6", "space_group": "R3", "property": "effective masses", "method": {"name": "r²SCAN+rVV10 without spin–orbit coupling or phonons, as the bare bands' conductivity masses, averaged over each edge's carriers at 300 K", "program": "The DFT code and BoltzTraP2 26.3.1", "known_error": "Without spin–orbit coupling, masses in compounds of Tl, Pb, Bi, Po or At can be far off, and in our tests on two lead chalcogenides were about four times the measured ones or more."}, "notes": ["A carrier's mass is the harmonic mean over directions.", "The distance to the next band is the least at one k-point, among the states within 0.1 eV of the edge.", "Spin–orbit coupling on its heavy atoms can change the masses markedly.", "Coordinates of k are in the reciprocal axes of the conventional cell.", "The remaining notes are on the crystal's structure and ground state.", "Without spin–orbit coupling, the gap in r²SCAN+rVV10 of a halide of Tl or Pb is typically about 10% too narrow.", "With spin–orbit coupling a gap in r²SCAN+rVV10 is usually too narrow, so it needn't be nearer the real one than the gap without."], "structure": {"cell": {"a": 7.502, "c": 18.803}, "sites": [["Na", "3a", 0, 0, 0], ["Tl", "3a", 0, 0, 0.4798], ["Pb", "3a", 0, 0, 0.2081], ["Pb", "3a", 0, 0, 0.697], ["Cl", "9b", 0.0229, 0.3693, 0.2703], ["Cl", "9b", 0.0832, 0.7149, 0.7718]], "relaxed_in": "r²SCAN+rVV10", "starting_structure": "a calculated one from the Alexandria database"}, "values": {"electron_mass_mₑ": 1.6, "electron_masses_by_direction_mₑ": {"in the ab plane": 1.5, "along c": 1.8}, "electron_density_of_states_mass_mₑ": 7.4, "effective_density_of_conduction_states_at_300_K_per_cm3": 5.1e+20, "conduction_bottom_at": "near k = (0.13, 0.2, 0.58)", "distance_to_the_next_conduction_band_eV": 0.09, "hole_mass_mₑ": 0.87, "hole_masses_by_direction_mₑ": {"in the ab plane": 0.79, "along c": 1.1}, "hole_density_of_states_mass_mₑ": 0.83, "effective_density_of_valence_states_at_300_K_per_cm3": 1.9e+19, "valence_top_at": "Γ", "distance_to_the_next_valence_band_eV": 0.4}, "ground_state": {"method": "r²SCAN+rVV10", "program": "dft", "energy_above_hull_meV_per_atom": 72, "magnetic_order": "none"}, "run_times": {"this_property": ["r²SCAN+rVV10 single point with band energies, 3 runs (10 atoms, 3×3×3 k-mesh): from 10 s (bands at 1 k-point) to 27 s (bands at 40 k-points) on 4 vCPUs (Intel Xeon), summing to 51 s.", "r²SCAN+rVV10 single point with band energies, 4 runs (10 atoms, 3×3×3 k-mesh): from 14 s to 40 s (both of those: bands at 320 k-points) on 16 vCPUs, summing to 92 s.", "BoltzTraP2, band interpolation and Boltzmann transport (10 atoms, 5 bands, 548 irreducible k-points): 23 s on 4 vCPUs (AMD EPYC).", "Together these used 29 vCPU-minutes."]}}